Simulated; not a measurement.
{"formula": "C3H4KN3OS3", "space_group": "P-1", "property": "surface energy and band edges", "of": {"face": "(0 0 1)", "termination": "H, with S at 0.23 Å, N at 0.94 Å, CS (out of C2S) at 1.29 Å, C (out of C2S) at 1.75 Å, N at 2.53 Å, K at 2.62 Å, N at 2.96 Å and C at 3.35 Å beneath it as cut"}, "method": {"name": "r²SCAN+rVV10 on a slab", "program": "dft"}, "notes": ["The cut isn't flat, but goes round some atoms.", "The cut breaks 2.7 K–S (3.36 Å) bonds per nm², besides 5.5 H···S (2.22 to 2.24 Å) hydrogen bonds, for the two new faces together.", "The slab is bare and stoichiometric. A learned potential (PET-OMat) chose its cut and starting positions, from which r²SCAN+rVV10 relaxed it.", "The remaining notes are on the crystal's structure and ground state.", "The gap in r²SCAN+rVV10 is typically 20 to 30% too narrow, by our tests."], "caution": "Some of these results are doubtful; see the notes after them.", "values": {"surface_energy_J_per_m2": null, "ionisation_energy_eV": null, "electron_affinity_eV": null}, "structure": {"cell": {"a": 7.143, "b": 10.264, "c": 11.563, "alpha": 75.94, "beta": 81.53, "gamma": 88.87}, "sites": [["K", "2i", 0.2247, 0.3727, 0.4035], ["K", "2i", 0.2298, 0.5652, 0.0482], ["C", "2i", 0.0781, 0.2353, 0.0998], ["C", "2i", 0.1903, 0.0272, 0.0592], ["C", "2i", 0.2253, 0.027, 0.5206], ["C", "2i", 0.2599, 0.2396, 0.9164], ["C", "2i", 0.3266, 0.8146, 0.4825], ["C", "2i", 0.4056, 0.0252, 0.3381], ["O", "2i", 0.0563, 0.5906, 0.2891], ["O", "2i", 0.4793, 0.4132, 0.1694], ["N", "2i", 0.087, 0.098, 0.1301], ["N", "2i", 0.1626, 0.3059, 0.992], ["N", "2i", 0.2402, 0.8895, 0.5554], ["N", "2i", 0.2742, 0.1025, 0.9516], ["N", "2i", 0.3113, 0.0943, 0.412], ["N", "2i", 0.407, 0.8866, 0.3729], ["H", "2i", 0.0196, 0.0445, 0.2131], ["H", "2i", 0.0872, 0.682, 0.2891], ["H", "2i", 0.0748, 0.4044, 0.7261], ["H", "2i", 0.1759, 0.8385, 0.6397], ["H", "2i", 0.3503, 0.0519, 0.8934], ["H", "2i", 0.4301, 0.5397, 0.7996], ["H", "2i", 0.4802, 0.8342, 0.3156], ["H", "2i", 0.4943, 0.6832, 0.8074], ["S", "2i", 0.0433, 0.6865, 0.8004], ["S", "2i", 0.1036, 0.106, 0.6191], ["S", "2i", 0.2136, 0.8617, 0.1024], ["S", "2i", 0.3339, 0.6468, 0.5255], ["S", "2i", 0.3683, 0.3192, 0.7779], ["S", "2i", 0.4712, 0.8995, 0.7967]], "relaxed_in": "r²SCAN+rVV10", "starting_structure": "a measured one from the Crystallography Open Database", "slab": {"atoms": 120, "thickness_A": 22.2, "surface_cell": {"a": 7.14, "b": 10.26, "gamma": 88.9}}}, "ground_state": {"method": "r²SCAN+rVV10", "program": "dft", "energy_above_hull_meV_per_atom": 79, "magnetic_order": "none"}, "notes_on_the_results": {"notes": ["More than 3.5 Å below the face, neighbouring atoms move 0.5 Å against each other as the slab relaxes, so it may no longer be a piece of this crystal. So its figures are unreliable, and none is given as a value."], "on_the_method": {"known_error": "None applies, since it gives no value."}}, "run_times": {"this_property": ["The learned potential PET-OMat, first guess at the structure, which DFT may not use (60 atoms): 35 s on 4 vCPUs (AMD EPYC).", "The learned potential PET-OMat, screening and relaxations of candidate slabs, 4 runs: from 6.3 min (at most 128 atoms, 1 face) to 22 min (at most 128 atoms, 9 faces) on 16 vCPUs, summing to 52 min.", "r²SCAN+rVV10 relaxation in a fixed cell, 7 runs (cell with vacuum): from 69 s (120 atoms, 4 k-points, 8 steps) to 3.4 min (120 atoms, 4 k-points, 10 steps) on 16 vCPUs (Intel Xeon), summing to 18 min.", "r²SCAN+rVV10 single point, 13 runs: from 15 s (60 atoms, 18 k-points) to 2.2 min (120 atoms, 4 k-points, cell with vacuum) on 16 vCPUs (Intel Xeon), summing to 10 min.", "r²SCAN+rVV10 single point with band energies, 5 runs: from 7 s (60 atoms, 12 k-points, bands at 1 k-point) to 2.7 min (180 atoms, 4 k-points, bands at 14 k-points, cell with vacuum) on 16 vCPUs, summing to 8.0 min.", "HSE06 single point with band energies (60 atoms, 12 k-points, bands at 1 k-point): 44 s on 32 vCPUs (Intel Xeon).", "HSE06 single point, 3 runs (120 atoms, 2 k-points, cell with vacuum): 2.4 to 3.7 min each on 16 vCPUs (Intel Xeon), summing to 8.5 min.", "Together these used 26 vCPU-hours.", "These runs were for 4 cuts of its faces together."]}}